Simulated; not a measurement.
{"formula": "SrZnGa", "space_group": "C2/m", "property": "plasma frequency and Fermi velocity", "method": {"name": "r²SCAN", "program": "The DFT code and BoltzTraP2 26.3.1", "known_error": "In our tests on 28 metals, its plasma frequencies missed the measured ones by 13% in the median and were mostly too high, most of all in the magnets Fe and FeSn, at 1.7 and 2.6 times the measured."}, "notes": ["BoltzTraP2 interpolated the bands from 390 irreducible k-points. The sums over the Fermi surface are at 300 K, without spin–orbit coupling. The plasma frequency is Drude's, unscreened. All electrons are taken to have one mean free path λ, which isn't calculated. Correlations that make electrons heavier are left out."], "values": {"plasma_frequency_eV": 3.81, "rms_fermi_velocity_1e5_m_per_s": 5.19, "resistivity_times_mean_free_path_1e-16_ohm_m2": 19.5, "lowest_plasma_frequency_eV": 2.89, "highest_plasma_frequency_eV": 4.22, "resistivity_times_mean_free_path_along_best_axis_1e-16_ohm_m2": 15.9, "resistivity_times_mean_free_path_along_worst_axis_1e-16_ohm_m2": 33.9}, "structure": {"cell": {"a": 10.944, "b": 4.619, "c": 7.742, "beta": 133.83}, "sites": [["Sr", "4i", 0.0428, 0, 0.2985], ["Zn", "4i", 0.3281, 0, 0.2669], ["Ga", "4i", 0.3399, 0, 0.895]], "relaxed_in": "r²SCAN", "starting_structure": "a calculated one from the Alexandria database"}, "ground_state": {"method": "r²SCAN", "program": "dft", "energy_above_hull_meV_per_atom": 7, "magnetic_order": "none"}, "notes_on_the_results": {"notes": ["The plasma frequency is 4.22 eV along b, 4.16 at 14° from a and 2.89 at 14° from the normal to the ab plane, with a root mean square of 3.81. On their own k-mesh, these sums have 0.48 states per eV and atom at the Fermi level.", "The resistivity times λ is 15.9 × 10⁻¹⁶ Ω m² at 10° from a, 16.3 along b and 33.9 at 10° from the normal to the ab plane, with a harmonic mean of 19.5.", "The remaining notes are on the crystal's structure and ground state.", "The crystal lies 7 meV per atom above another structure of this formula, one from OQMD in space group Imm2."]}, "run_times": {"this_property": ["r²SCAN single point with band energies (6 atoms, 320 k-points, bands at 143 k-points): 22 s on 4 vCPUs (Intel Xeon).", "r²SCAN single point with band energies, 2 runs (6 atoms, 320 k-points): 9 s (bands at 390 k-points) and 11 s (bands at 320 k-points) on 16 vCPUs.", "BoltzTraP2, band interpolation and Boltzmann transport, 2 runs (6 atoms, 3 bands): 7 s (143 irreducible k-points) and 8 s (390 irreducible k-points) on 4 vCPUs (Intel Xeon).", "Together these used 7.8 vCPU-minutes."]}}